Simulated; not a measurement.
{"formula": "TaRhZn", "space_group": "P6_3/mmc", "property": "plasma frequency and Fermi velocity", "method": {"name": "r²SCAN", "program": "The DFT code and BoltzTraP2 26.3.1", "known_error": "In our tests on 28 metals, its plasma frequencies missed the measured ones by 13% in the median and were mostly too high, most of all in the magnets Fe and FeSn, at 1.7 and 2.6 times the measured."}, "notes": ["BoltzTraP2 interpolated the bands from 189 irreducible k-points. The sums over the Fermi surface are at 300 K, without spin–orbit coupling. The plasma frequency is Drude's, unscreened. All electrons are taken to have one mean free path λ, which isn't calculated. Correlations that make electrons heavier are left out."], "structure": {"cell": {"a": 4.387, "c": 5.329}, "sites": [["Ta", "2a", 0, 0, 0], ["Rh", "2c", "1/3", "2/3", 0.25], ["Zn", "2d", "1/3", "2/3", 0.75]], "relaxed_in": "r²SCAN", "starting_structure": "a calculated one from the Alexandria database"}, "values": {"plasma_frequency_eV": 5.62, "rms_fermi_velocity_1e5_m_per_s": 5.24, "resistivity_times_mean_free_path_1e-16_ohm_m2": 9.12, "lowest_plasma_frequency_eV": 5.02, "highest_plasma_frequency_eV": 6.66, "resistivity_times_mean_free_path_along_best_axis_1e-16_ohm_m2": 7.18, "resistivity_times_mean_free_path_along_worst_axis_1e-16_ohm_m2": 10.5}, "ground_state": {"method": "r²SCAN", "program": "dft", "energy_above_hull_meV_per_atom": 89, "magnetic_order": "none"}, "notes_on_the_results": {"notes": ["The plasma frequency is 5.02 eV in the ab plane and 6.66 along c, with a root mean square of 5.62. On their own k-mesh, these sums have 0.65 states per eV and atom at the Fermi level.", "The resistivity times λ is 10.5 × 10⁻¹⁶ Ω m² in the ab plane and 7.18 along c, with a harmonic mean of 9.12."]}, "run_times": {"this_property": ["r²SCAN single point with band energies, 3 runs (6 atoms, 648 k-points): from 14 s (bands at 80 k-points) to 23 s (bands at 320 k-points) on 4 vCPUs, summing to 59 s.", "BoltzTraP2, band interpolation and Boltzmann transport, 2 runs (6 atoms, 6 bands): 7 s (80 irreducible k-points) and 7 s (189 irreducible k-points) on 4 vCPUs (AMD EPYC).", "Together these used 4.9 vCPU-minutes."]}}